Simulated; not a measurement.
{"formula": "ScTaNbO6", "space_group": "P4_2nm", "property": "orbital make-up of the electronic states", "method": {"name": "r²SCAN, with Löwdin's projections of the states", "program": "our DFT code", "known_error": "In our tests on 61 crystals, our DFT code and VASP agreed within 0.05 eV on a centre and 1 point on a share nine times in ten, but another choice of orbitals often changes a share by 10 to 60% of itself, and typically moves a centre by 0.1 eV, or by 0.3 for an early metal's d and 0.7 for a metal's p."}, "notes": ["Our DFT code projects the states on free atoms' orbitals, made orthogonal by Löwdin's method, and our own script averages over energy, so counts and shares are approximate.", "A shell's centre is the mean energy of the middle 80% of its filled states, over all its element's atoms, and its marks are the means around their 10% and 90% points. Its count includes its share of the bonds, so a formally empty shell has one too.", "What a shell has below the lowest energy that is counted, as in the 2s bands of N, O and F, is left out, so its count can be short.", "Energies are from the valence-band top, and states are counted down to −12 eV. A shell may have gaps between its marks, so its centre is a mean and needn't be a level. Weight in a distant band can pull a mark far out, and the centre too.", "The shares of the highest filled and the lowest empty state are means over any states that are degenerate with them. Those within 0.3 eV can differ, since a flatter band nearby can outweigh that state.", "The rest of the states lies in shells that aren't named, such as most elements' outer s, or in no orbital, as between the atoms. Most metals' empty p shells aren't projected on, so their neighbours' counts and shares take in part of that weight.", "The d shell of Sc is wide enough to take in part of the neighbours' states, so its weight in the filled states can be too high.", "These states are calculated without spin–orbit coupling, which would split Ta 5d.", "The remaining notes are on the crystal's structure and ground state.", "r²SCAN can choose the wrong magnetic order, or give one to a crystal that really has none."], "caution": "The crystal's structure or ground state is in some doubt; see the notes after the results.", "values": {"filled_shells": {"Sc 3d": {"electrons_per_atom": 1.1, "centre_eV": -5.88, "lower_mark_eV": -7.6, "upper_mark_eV": -3.6}, "Ta 5d": {"electrons_per_atom": 2.3, "centre_eV": -6.85, "lower_mark_eV": -7.9, "upper_mark_eV": -4.8}, "Nb 4d": {"electrons_per_atom": 2.7, "centre_eV": -5.05, "lower_mark_eV": -7.8, "upper_mark_eV": -0.1}, "O 2p": {"electrons_per_atom": 4.9, "centre_eV": -5.45, "lower_mark_eV": -7.5, "upper_mark_eV": -3.8}}, "shares_within_0.3_eV_of_the_valence_band_top_percent": {"Nb 4d": 70, "O 2p": 16, "Sc 3d": 5, "Ta 5d": 5, "the rest": 4}, "shares_within_0.3_eV_of_the_conduction_band_bottom_percent": {"Nb 4d": 54, "Ta 5d": 27, "O 2p": 9, "Sc 3d": 8, "the rest": 2}, "shares_of_the_highest_filled_state_percent": {"Nb 4d": 72, "O 2p": 17, "Sc 3d": 4, "Ta 5d": 3, "the rest": 4}, "shares_of_the_lowest_empty_state_percent": {"Nb 4d": 55, "Ta 5d": 32, "O 2p": 6, "Sc 3d": 6, "the rest": 1}}, "structure": {"cell": {"a": 4.76, "c": 9.443}, "sites": [["Sc", "2a", 0, 0, 0], ["Ta", "2a", 0, 0, 0.3395], ["Nb", "2a", 0, 0, 0.6691], ["O", "4c", 0.1932, 0.1932, 0.4943], ["O", "4c", 0.2013, 0.2013, 0.1772], ["O", "4c", 0.2061, 0.2061, 0.8321]], "relaxed_in": "r²SCAN", "starting_structure": "a calculated one from the Alexandria database"}, "ground_state": {"method": "r²SCAN", "program": "our DFT code", "energy_above_hull_meV_per_atom": 59, "magnetic_order": "antiferromagnetic"}, "notes_on_the_results": {"notes": ["The remaining notes are on the crystal's structure and ground state.", "Without a U, the gap in r²SCAN of a compound with moments on an open d shell can be several times too narrow."]}, "run_times": {"this_property": ["Our DFT code, r²SCAN single point with density of states (36 atoms, 54 k-points, 432-point k-mesh for the density of states, spin-polarised): 3.6 min on 16 vCPUs (AMD EPYC)."]}}